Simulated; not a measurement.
{"formula": "Rb2IrBrCl5", "space_group": "I4mm", "property": "electric field gradients and quadrupole couplings", "method": {"name": "r²SCAN+rVV10", "program": "dft", "known_error": "These runs use the DFT code's usual PAW data, as the ground state did."}, "notes": ["The gradients are for atoms at rest. Vzz is the tensor's principal value of largest size. A coupling is the size of eQVzz/h, for the isotope's tabulated quadrupole moment Q (Stone, IAEA, INDC(NDS)-0833, 2021). A site's number counts its element's sites in the structure's order.", "Spin–orbit coupling is left out, which can move the gradients at and beside Ir. In our tests it moved some heavy elements' by next to nothing, and Bi's in Bi₂Se₃ by over half.", "The gradients are those of the magnetic state, whose order, uneven filling of the orbitals or slight distortion can give a site a gradient or an asymmetry that the structure's symmetry forbids. Where it makes a site's atoms differ, the largest is given. An NQR line leaves out the hyperfine field of that order, which would split it.", "The gradient at Ir depends on how its open d shell is filled, which spin–orbit coupling, left out here, can change. In our tests on four salts of Fe with nearly degenerate d orbitals, the splittings were mostly 1.6 to 3 times too large.", "The remaining notes are on the crystal's structure and ground state.", "Without a U, r²SCAN+rVV10 can turn an insulating oxide or halide with moments into a metal.", "The magnetic orders were compared without spin–orbit coupling, which is strong on Ir, and can change which is lowest.", "r²SCAN+rVV10 can give a metal moments that are too large, or that the real one lacks, and can choose the wrong order."], "caution": "The crystal's structure or ground state is in some doubt; see the notes after the results.", "structure": {"cell": {"a": 7.014, "c": 9.76}, "sites": [["Rb", "4b", 0, 0.5, 0], ["Ir", "2a", 0, 0, 0.2489], ["Br", "2a", 0, 0, -0.0028], ["Cl", "2a", 0, 0, 0.4884], ["Cl", "8c", 0.235, 0.235, 0.249]], "relaxed_in": "r²SCAN+rVV10", "starting_structure": "a calculated one from the Alexandria database"}, "values": {"sites": {"Rb": {"Vzz_1e21_V_per_m2": -0.2, "asymmetry": 0.57, "isotope": "87Rb", "quadrupole_coupling_size_MHz": 0.654, "highest_NQR_line_MHz": 0.344}, "Ir": {"Vzz_1e21_V_per_m2": 6.13, "asymmetry": 0.0, "Vzz_axis": "along c (along its bonds to Br and Cl)", "isotope": "191Ir", "quadrupole_coupling_size_MHz": 121, "highest_NQR_line_MHz": 60.4}, "Br": {"Vzz_1e21_V_per_m2": 42.3, "asymmetry": 0.0, "isotope": "79Br", "quadrupole_coupling_size_MHz": 316, "highest_NQR_line_MHz": 158}, "Cl1": {"Vzz_1e21_V_per_m2": 20.0, "asymmetry": 0.0, "isotope": "35Cl", "quadrupole_coupling_size_MHz": 39.5, "highest_NQR_line_MHz": 19.8}, "Cl2": {"Vzz_1e21_V_per_m2": 20.3, "asymmetry": 0.04, "isotope": "35Cl", "quadrupole_coupling_size_MHz": 40.2, "highest_NQR_line_MHz": 20.1}}}, "ground_state": {"method": "r²SCAN+rVV10", "program": "dft", "energy_above_hull_meV_per_atom": 4, "magnetic_order": "ferromagnetic", "kind_of_order_is_decided_in_this_method": false}, "notes_on_the_results": {"notes": ["By Löwdin's projections in the DFT code, Ir's d orbitals hold 7.45 electrons, and dxy + dx²−y² − (dxz + dyz)/2 − dz² is +0.02, with z along the axis of Vzz. These counts move charge from anions to cations, so they compare only between sites with like neighbours, and to about 0.03 electron. A positive imbalance makes Vzz more positive, but uneven p orbitals, which aren't counted, often outweigh it.", "The gradient at Ir is less sure than the known error says.", "At Rb, Br, Cl1 and Cl2, a coarser mesh of k-points may change the gradient by up to a quarter, or by 0.04 × 10²¹ V/m² where it is small.", "The remaining notes are on the crystal's structure and ground state.", "The magnetic order is undecided, since the lowest states are too close to rank with confidence.", "The Ir ions lie on a symmetry axis and, by a rough count from the net moment, may have their d level partly filled. Uniform strains that split it led to no clearly lower state, but no run started from a Jahn–Teller distortion that alternates from ion to ion. So r²SCAN+rVV10 could have missed a gap that needs such a distortion, or an order of the orbitals or charges.", "We don't give the band gap with spin–orbit coupling, which is in doubt."]}, "run_times": {"this_property": ["r²SCAN+rVV10 single point with electric field gradients (9 atoms, 12×12×12 k-mesh, spin-polarised): 2.5 min on 4 vCPUs (Intel Xeon).", "r²SCAN+rVV10 single point with electric field gradients on a coarser k-mesh as a check (9 atoms, 9×9×9 k-mesh, spin-polarised): 98 s on 4 vCPUs (Intel Xeon).", "r²SCAN+rVV10 single point (9 atoms, 8×8×8 k-mesh, spin-polarised): 44 s on 16 vCPUs (Intel Xeon).", "Together these used 28 vCPU-minutes."]}}